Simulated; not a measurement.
{"formula": "C14H8ClCuN4", "space_group": "P2/c", "property": "orbital make-up of the electronic states", "method": {"name": "r²SCAN+rVV10, with Löwdin's projections of the states", "program": "our DFT code", "known_error": "In our tests on 61 crystals, our DFT code and VASP agreed within 0.05 eV on a centre and 1 point on a share nine times in ten, but another choice of orbitals often changes a share by 10 to 60% of itself, and typically moves a centre by 0.1 eV, or by 0.3 for an early metal's d and 0.7 for a metal's p."}, "notes": ["Our DFT code projects the states on free atoms' orbitals, made orthogonal by Löwdin's method, and our own script averages over energy, so counts and shares are approximate.", "A shell's centre is the mean energy of the middle 80% of its filled states, over all its element's atoms, and its marks are the means around their 10% and 90% points. Its count includes its share of the bonds, so a formally empty shell has one too.", "Energies are from the valence-band top, and states are counted down to −12 eV. A shell may have gaps between its marks, so its centre is a mean and needn't be a level. Weight in a distant band can pull a mark far out, and the centre too.", "The shares of the highest filled and the lowest empty state are means over any states that are degenerate with them. Those within 0.3 eV can differ, since a flatter band nearby can outweigh that state.", "The rest of the states lies in shells that aren't named, such as most elements' outer s, or in no orbital, as between the atoms. Most metals' empty p shells aren't projected on, so their neighbours' counts and shares take in part of that weight.", "The remaining notes are on the crystal's structure and ground state.", "r²SCAN binds monovalent Cu in halides too weakly against divalent Cu and the metal, by 0.3 to 0.5 eV for each Cu atom in our tests against measurement. So it makes the real CuCl, CuBr and CuI unstable, and halides with less Cu too stable.", "r²SCAN+rVV10 puts Cu's and Ag's filled d levels too high, so such a compound's gap is typically 0.6 to 1.1 eV too narrow, and can close."], "caution": "Some of these results are doubtful; see the notes after them.", "structure": {"cell": {"a": 3.651, "b": 12.042, "c": 12.804, "beta": 93.16}, "sites": [["Cu", "2e", 0, 0.0066, 0.25], ["C", "4g", 0.0661, 0.2337, 0.198], ["C", "4g", 0.0776, 0.4379, 0.2006], ["C", "4g", 0.0795, 0.3737, 0.7015], ["C", "4g", 0.1484, 0.334, 0.1483], ["C", "4g", 0.2344, 0.131, 0.0571], ["C", "4g", 0.2889, 0.329, 0.0488], ["C", "4g", 0.3324, 0.2261, 0.0034], ["N", "4g", 0.1029, 0.1333, 0.1521], ["N", "4g", 0.1574, 0.4665, 0.6525], ["H", "4g", 0.1426, 0.2954, 0.6646], ["H", "4g", 0.2601, 0.0496, 0.022], ["H", "4g", 0.3571, 0.4049, 0.0088], ["H", "4g", 0.4339, 0.2167, 0.9259], ["Cl", "2f", 0.5, 0.8934, 0.25]], "relaxed_in": "r²SCAN+rVV10", "starting_structure": "a measured one from the Crystallography Open Database"}, "values": {"filled_shells": {"Cu 3d": {"electrons_per_atom": 9.7, "centre_eV": -1.21, "lower_mark_eV": -3.5, "upper_mark_eV": -0.3}, "C 2p": {"electrons_per_atom": 2.4, "centre_eV": -6.75, "lower_mark_eV": -10.0, "upper_mark_eV": -3.2}, "N 2p": {"electrons_per_atom": 3.3, "centre_eV": -5.81, "lower_mark_eV": -9.8, "upper_mark_eV": -2.9}, "H 1s": {"electrons_per_atom": 0.6, "centre_eV": -7.58, "lower_mark_eV": -10.2, "upper_mark_eV": -5.1}, "Cl 3p": {"electrons_per_atom": 5.6, "centre_eV": -4.08, "lower_mark_eV": -5.3, "upper_mark_eV": -1.9}}, "shares_within_0.3_eV_of_the_valence_band_top_percent": {"Cu 3d": 69, "N 2p": 11, "Cl 3p": 8, "C 2p": 5, "H 1s": 1, "the rest": 6}, "shares_within_0.3_eV_of_the_conduction_band_bottom_percent": {"C 2p": 54, "N 2p": 41, "Cu 3d": 1, "the rest": 4}, "shares_of_the_highest_filled_state_percent": {"Cu 3d": 65, "Cl 3p": 12, "N 2p": 11, "C 2p": 6, "the rest": 6}, "shares_of_the_lowest_empty_state_percent": {"C 2p": 55, "N 2p": 39, "Cu 3d": 2, "the rest": 4}}, "ground_state": {"method": "r²SCAN+rVV10", "program": "our DFT code", "energy_above_hull_meV_per_atom": 221, "magnetic_order": "none"}, "notes_on_the_results": {"notes": ["What a shell has below the lowest energy that is counted, as in the 2s bands of N, O and F, is left out, so its count can be short. That limit may run through a band here, so the marks and centres of C 2p and H 1s may depend on it.", "The remaining notes are on the crystal's structure and ground state.", "Its volume ends 5% smaller than in the measured structure from which it began. The calculation leaves out thermal and zero-point expansion."]}, "run_times": {"this_property": ["Our DFT code, r²SCAN+rVV10 single point with density of states (56 atoms, 72 k-points, 375-point k-mesh for the density of states): 96 s on 16 vCPUs (AMD EPYC)."]}}